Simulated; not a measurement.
{"formula": "FeHfTaO6", "space_group": "P4_2nm", "property": "refractive index and optical absorption", "method": {"name": "r²SCAN+U by independent particles, moved to HSE06's gap, without excitons, local fields, phonons or spin–orbit coupling", "program": "dft", "known_error": "We have no test on magnets, and in our tests on 54 other crystals with direct gaps over 1.2 eV, it missed the refractive index measured below the gap by 3% on average."}, "notes": ["In a magnet one shift for all transitions is crude, and those within an ion's own shell, which colour many such crystals, are missing.", "The onsets share the error of HSE06's gap. In our tests on 44 magnetic insulators of 3d metals, HSE06 missed the measured gap, mostly an edge of absorption, by 0.7 eV on average, and was usually too wide.", "The remaining notes are on the crystal's structure and ground state.", "In our tests on oxides, the gap in r²SCAN with a U missed measured ones by 0.5 eV on average, and was about as often too wide as too narrow.", "r²SCAN+U can choose the wrong magnetic order, or give one to a crystal that really has none."], "caution": "Some of these results are doubtful; see the notes after them.", "values": {"refractive_index_at_long_wavelengths": 2.17, "electronic_permittivity": 4.69, "refractive_index_at_589_nm": 2.23, "refractive_index_at_589_nm_by_polarisation": {"across c": 2.2, "along c": 2.31}, "birefringence_at_long_wavelengths": 0.109, "birefringence_at_589_nm": 0.115, "abbe_number": 23, "onset_of_direct_absorption_at_1_per_μm_eV": 3.94, "onset_above_band_gap_eV": 0.31, "onset_of_direct_absorption_at_10_per_μm_eV": 4.24, "direct_absorption_at_589_nm_per_μm": 0, "efficiency_of_an_ideal_solar_cell_0.5_μm_thick_by_direct_absorption_percent": 0.1}, "structure": {"cell": {"a": 4.739, "c": 9.316}, "sites": [["Fe", "2a", 0, 0, 0], ["Hf", "2a", 0, 0, 0.3317], ["Ta", "2a", 0, 0, 0.6661], ["O", "4c", 0.1908, 0.1908, 0.8303], ["O", "4c", 0.1962, 0.1962, 0.5076], ["O", "4c", 0.2021, 0.2021, 0.1643]], "relaxed_in": "r²SCAN+U (U = 2.5 eV on Fe)", "starting_structure": "a calculated one from the Alexandria database"}, "ground_state": {"method": "r²SCAN+U", "program": "dft", "energy_above_hull_meV_per_atom": 32, "magnetic_order": "antiferromagnetic"}, "notes_on_the_results": {"notes": ["Every transition is moved up by 1.05 eV, which makes the least direct gap 3.68 eV, as in HSE06. The band gap in HSE06 is 3.63 eV, and without phonons nothing is absorbed between the two.", "The transition across r²SCAN+U's least direct gap is forbidden or nearly so: its Kane energy 2|p|²/m is under 0.01 eV. The first transition at that point whose mean Kane energy is 1 eV or more lies 2.88 eV higher.", "Some polarisation reaches 1 per μm at 3.88 eV, and at 3.97 eV all of them do, a spread of 0.09 eV. By axis, it is first reached at 3.97 eV across c and 3.88 eV along c.", "Up to 11 eV, the mean ε₂, smoothed by 0.1 eV, has peaks of 3.7 at 4.9 eV and 6.5 at 6.8 eV.", "The order of its spins splits polarisations that the given structure makes alike, so the spread of the onsets is unsure, and the birefringence may owe something to that order."]}, "run_times": {"this_property": ["HSE06 single point with band energies (36 atoms, 45 k-points, bands at 7 k-points, spin-polarised): 3.6 min on 32 vCPUs (AMD EPYC).", "r²SCAN+U single point with independent-particle optics (36 atoms, 96 k-points, 338 bands, k·p interpolation between the k-points, spin-polarised): 5.8 min on 16 vCPUs (AMD EPYC).", "r²SCAN+U single point with independent-particle optics (36 atoms, 96 k-points, 1 k-point for the optics, 113 empty bands, spin-polarised): 3.4 min on 16 vCPUs (AMD EPYC).", "Together these used 4.3 vCPU-hours."]}}